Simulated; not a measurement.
{"formula": "Ba7SrTi8O24", "space_group": "I4mm", "property": "vacancy", "of": {"defect": "Sr vacancy", "charge": 0}, "method": {"name": "r²SCAN supercell, relaxed in a fixed cell", "program": "dft", "known_error": "In 25 pure metals the vacancy's energy was 0.3 eV from the measured one on average and up to 1.1 eV off, and five vacancies other than O's in compounds with a gap were 0.2 to 1.1 eV too low; no alloy or metallic compound was checked, and of magnetic compounds only two oxides, whose O vacancies were 0.3 and 0.9 eV too high."}, "notes": ["It is in a supercell of 80 atoms that repeats every 9.9 Å.", "In the compound the chemical potential of Sr is at most its element's, and wherever it is lower, the vacancy costs less by as much.", "Only the neutral defect was calculated, though in a crystal with a gap a charged one may cost less.", "The remaining notes are on the crystal's structure and ground state.", "The gap in r²SCAN is typically 20 to 30% too narrow, by our tests."], "caution": "Some of these results are doubtful; see the notes after them.", "values": {"formation_energy_with_its_atom_put_in_its_element_eV": 9.52, "the_same_with_no_atom_moved_eV": 10.59, "element_as": "fcc Sr (space group Fm-3m, ferromagnetic in r²SCAN, unlike the real metal; the moments lower that metal by about 8 meV per Sr atom)", "change_of_net_moment_muB": 1.9}, "structure": {"cell": {"a": 7.928, "c": 16.353}, "sites": [["Ba", "2a", 0, 0, 0], ["Ba", "2a", 0, 0, 0.2486], ["Ba", "2a", 0, 0, 0.4981], ["Ba", "4b", 0, 0.5, 0.2488], ["Ba", "4b", 0, 0.5, 0.499], ["Sr", "2a", 0, 0, 0.7528], ["Ti", "8c", 0.2482, 0.2482, 0.6292], ["Ti", "8c", 0.2489, 0.2489, 0.8774], ["O", "8c", 0.2455, 0.2455, 0.7406], ["O", "8c", 0.2494, 0.2494, 0.9894], ["O", "8d", 0.2466, 0, 0.8671], ["O", "8d", 0.2481, 0, 0.6189], ["O", "8d", 0.251, 0, 0.1201], ["O", "8d", 0.2511, 0, 0.3679]], "relaxed_in": "r²SCAN", "starting_structure": "an ordered model of a disordered alloy, made by putting other elements into a structure from the Materials Project or the Crystallography Open Database and relaxing it with the learned potential PET-OMat"}, "ground_state": {"method": "r²SCAN", "program": "dft", "energy_above_hull_meV_per_atom": 4, "magnetic_order": "none"}, "notes_on_the_results": {"notes": ["The energy with no atom moved is rough, since it adds the gain by relaxing as found on the relaxation's coarser k-points.", "Relaxing moves the nearest atoms: 12 O by 0.07 Å outwards on average.", "The crystal's gap in r²SCAN is 2.24 eV, and the vacancy leaves 2.0 holes in the valence band or near it. Electrons or holes crowd the band of so small a cell, and an estimate of that, 0.25 eV, has been taken off the energy. Even so, the vacancy's energy can lie 0.5 eV from a lone one's.", "Many real oxides, nitrides and halides trap a hole on one or two anions beside a cation's vacancy, and a functional without exact exchange tends to spread it. So such a vacancy's empty levels may lie much deeper in the gap, and nothing here shows that it is a shallow acceptor.", "The final run's finer k-points raised the vacancy's energy by 0.10 eV, which is included. A learned potential (PET-OMat) gave DFT its first guess, and found no other low minimum by pushing the atoms around this vacancy. Four further starting structures for DFT had a new bond between two of the vacancy's anions. Those gave no clearly lower form. Also relaxed: the same site from a starting structure with bonded anions, 0.67 eV higher (its largest move is O's 0.66 Å and its shortest new contact is O–O at 1.49 Å); the same site from a starting structure with bonded anions, 0.73 eV higher (its largest move is O's 1.26 Å and its shortest new contact is O–O at 1.47 Å); the same site from a starting structure with bonded anions, 0.75 eV higher (its largest move is O's 1.35 Å and its shortest new contact is O–O at 1.47 Å); the same site from a starting structure with bonded anions, 1.00 eV higher."]}, "run_times": {"this_property": ["The learned potential PET-OMat, relaxations of a supercell with a vacancy (79 atoms, 1 defect position): 1.8 min on 16 vCPUs (AMD EPYC).", "r²SCAN relaxation in a fixed cell, 7 runs (8 k-points): from 27 s (80 atoms, 6 steps) to 84 s (79 atoms, 13 steps) on 16 vCPUs (AMD EPYC), summing to 6.8 min.", "r²SCAN single point, 12 runs (79 atoms, spin-polarised): from 35 s (8 k-points) to 67 s (16 k-points) on 16 vCPUs (AMD EPYC), summing to 9.8 min.", "r²SCAN single point, 2 runs (40 atoms): 27 s (16 k-points) and 33 s (32 k-points) on 4 vCPUs (AMD EPYC).", "Together these used 4.9 vCPU-hours.", "Its runs, timed or not, include those on the perfect crystal, but not any shared ones behind its element's energy."]}}